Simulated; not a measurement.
{"formula": "Ba3CaSe4", "space_group": "Cmmm", "property": "band gap", "method": {"name": "HSE06, without phonons or spin–orbit coupling, but for the values that name the coupling", "program": "dft", "known_error": "In our tests on 150 semiconductors to which it gave 1 to 4 eV, HSE06 missed the measured gap by 0.3 eV on average, and was up to about 1 eV too narrow in ionic ones."}, "notes": ["The change that spin–orbit coupling makes to the gap is from HSE06 made self-consistent with it.", "In our tests on 16 gaps under 4 eV, HSE06 with the coupling was 0.2 eV narrower than measured on average, and it can be 1 eV narrower in an ionic crystal.", "Coordinates of k are in the reciprocal axes of the conventional cell."], "values": {"band_gap_eV": 2.73, "gap_type": "indirect", "valence_top_at": "Γ", "conduction_bottom_at": "zone-boundary point k = (0, 1, 0.5)", "least_direct_gap_eV": 2.76, "least_direct_gap_at": "Γ", "band_gap_with_spin_orbit_eV": 2.58, "least_direct_gap_with_spin_orbit_eV": 2.61}, "structure": {"cell": {"a": 9.125, "b": 12.893, "c": 4.561}, "sites": [["Ba", "2a", 0, 0, 0], ["Ba", "4f", 0.25, 0.25, 0.5], ["Ca", "2b", 0.5, 0, 0], ["Se", "4h", 0.2667, 0, 0.5], ["Se", "4i", 0, 0.2593, 0]], "relaxed_in": "r²SCAN+rVV10", "starting_structure": "a calculated one from the Alexandria database"}, "ground_state": {"method": "r²SCAN+rVV10", "program": "dft", "energy_above_hull_meV_per_atom": 47, "band_gap_eV": 2.23, "magnetic_order": "none"}, "run_times": {"this_property": ["HSE06 single point with band energies, 2 runs (8 atoms): 14 s (16 k-points, bands at 2 k-points) and 22 s (45 k-points, bands at 5 k-points) on 16 vCPUs (AMD EPYC).", "r²SCAN+SOC single point with band energies (8 atoms, 32 k-points, with a search for the band edges over many further k-points): 16 s on 16 vCPUs (AMD EPYC).", "HSE06+SOC single point (8 atoms, 16 k-points): 45 s on 16 vCPUs (AMD EPYC).", "r²SCAN single point, 2 runs (8 atoms): 4 s (32 k-points) and 8 s (128 k-points) on 4 vCPUs (AMD EPYC).", "r²SCAN single point with band energies, 2 runs (8 atoms, 32 k-points): 9 s (bands at 15 k-points) and 22 s (bands at 63 k-points) on 4 vCPUs (AMD EPYC).", "Together these used 29 vCPU-minutes."]}}